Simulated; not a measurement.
{"formula": "CdSnAsP", "space_group": "Cc", "property": "Seebeck coefficient against doping and temperature", "of": {"carriers": "holes"}, "method": {"name": "Boltzmann equation at a constant relaxation time, on HSE06's bands with spin–orbit coupling, as our own script fitted them to its levels and r²SCAN's", "program": "The DFT code and BoltzTraP2 26.3.1", "known_error": "In our tests on 16 doped crystals with gaps under 1 eV in r²SCAN, it missed 66 measured coefficients by 20 μV/K in the median, and nine in ten by under 70."}, "notes": ["BoltzTraP2 interpolated the bands from 381 k-points that symmetry leaves distinct, and misses further points near the edges by about 2 meV.", "Each mass is that of one parabolic band with as many holes and the same conductivity or Seebeck coefficient. Those are of the holes alone, and count the undoped crystal's own among them.", "The values without an axis are for grains of all orientations side by side. In so low a symmetry the axes are the conductivity's principal ones, which are found anew at each doping and temperature.", "While one sign of carrier conducts, the coefficient depends on how the relaxation time changes with energy, and not on its length. The second set of values has scattering in proportion to the density of states, which in doped crystals missed measurements by more, nearly always falling short, and sometimes had the wrong sign.", "Doping only moves the Fermi level in the static crystal's bands, which is crude at 10²¹ per cm³. Phonon drag and polarons are left out, and whether the crystal can be so doped or so heated isn't calculated."], "caution": "Some of these results are doubtful; see the notes after them.", "structure": {"cell": {"a": 8.501, "b": 8.502, "c": 7.228, "beta": 125.65}, "sites": [["Cd", "4a", 0, 0.1354, 0], ["Sn", "4a", 0.0113, 0.3777, 0.5008], ["As", "4a", 0.1341, 0.1243, 0.7497], ["P", "4a", 0.1296, 0.3808, 0.2514]], "relaxed_in": "r²SCAN+rVV10", "starting_structure": "a calculated one from the Open Quantum Materials Database"}, "values": {"net_doping_per_cm3": [1e+18, 1e+19, 1e+20, 1e+21], "seebeck_coefficient_microvolt_per_K": {"300 K": [389, 221, 112, 41], "600 K": [552, 360, 194, 79], "900 K": [547, 439, 256, 111]}, "seebeck_coefficient_with_scattering_by_density_of_states_microvolt_per_K": {"300 K": [261, 98, 47, 16], "600 K": [406, 223, 94, 30], "900 K": [-278, 281, 145, 46]}, "seebeck_coefficient_by_axis_microvolt_per_K": {"best conducting": {"300 K": [360, 198, 108, 39], "600 K": [537, 347, 188, 77], "900 K": [549, 430, 250, 109]}, "second": {"300 K": [420, 244, 113, 41], "600 K": [564, 370, 196, 78], "900 K": [549, 443, 257, 110]}, "third": {"300 K": [417, 240, 118, 42], "600 K": [564, 370, 201, 82], "900 K": [541, 447, 263, 116]}}, "conductivity_over_relaxation_time_1e18_per_ohm_m_s": {"300 K": [0.078, 0.7, 5.7, 48], "600 K": [0.06, 0.59, 5.5, 47], "900 K": [0.059, 0.54, 5.2, 45]}, "conductivity_over_relaxation_time_by_axis_1e18_per_ohm_m_s": {"best conducting": {"300 K": [0.12, 0.98, 6.9, 54], "600 K": [0.077, 0.75, 6.6, 53], "900 K": [0.07, 0.65, 6.1, 51]}, "second": {"300 K": [0.06, 0.59, 5.5, 47], "600 K": [0.055, 0.55, 5.3, 46], "900 K": [0.056, 0.51, 5.0, 44]}, "third": {"300 K": [0.055, 0.52, 4.7, 43], "600 K": [0.049, 0.49, 4.7, 42], "900 K": [0.051, 0.46, 4.5, 41]}}, "undoped_seebeck_coefficient_microvolt_per_K": {"600 K": -455, "900 K": -292}, "undoped_seebeck_coefficient_with_scattering_by_density_of_states_microvolt_per_K": {"600 K": -620, "900 K": -403}, "undoped_seebeck_coefficient_by_axis_microvolt_per_K": {"best conducting": {"600 K": -420, "900 K": -274}, "second": {"600 K": -484, "900 K": -308}, "third": {"600 K": -464, "900 K": -295}}, "undoped_conductivity_over_relaxation_time_1e18_per_ohm_m_s": {"600 K": 0.0019, "900 K": 0.042}, "undoped_conductivity_over_relaxation_time_by_axis_1e18_per_ohm_m_s": {"best conducting": {"600 K": 0.0021, "900 K": 0.045}, "second": {"600 K": 0.0018, "900 K": 0.041}, "third": {"600 K": 0.0018, "900 K": 0.04}}, "undoped_carriers_of_each_sign_per_cm3": {"600 K": 4400000000000000.0, "900 K": 1.1e+17}, "fermi_level_below_the_valence_band_top_eV": {"300 K": [-0.04, 0.03, 0.13, 0.36], "600 K": [-0.17, -0.05, 0.1, 0.35], "900 K": [-0.33, -0.15, 0.05, 0.33]}, "conductivity_mass_in_electron_masses": {"300 K": [0.36, 0.4, 0.49, 0.59], "600 K": [0.47, 0.47, 0.51, 0.6], "900 K": [0.52, 0.52, 0.54, 0.62]}, "seebeck_mass_in_electron_masses": {"300 K": [0.44, 0.54, 0.89, 1.4], "600 K": [0.79, 0.82, 0.99, 1.4], "900 K": [1.0, 1.0, 1.1, 1.4]}, "highest_power_factor_over_relaxation_time_1e10_W_per_m_K2_s": {"300 K": 8.1, "600 K": 29, "900 K": 56}, "doping_at_that_power_factor_per_cm3": {"300 K": 8e+20, "600 K": 8e+20, "900 K": 9e+20}, "seebeck_coefficient_at_that_power_factor_microvolt_per_K": {"300 K": 45, "600 K": 86, "900 K": 115}, "with_a_coefficient_of_at_least_100_microvolt_per_K": {"highest_power_factor_over_relaxation_time_1e10_W_per_m_K2_s": {"300 K": 7.6, "600 K": 29}, "doping_at_that_power_factor_per_cm3": {"300 K": 1e+20, "600 K": 6e+20}, "seebeck_coefficient_at_that_power_factor_microvolt_per_K": {"300 K": 101, "600 K": 102}}, "gap_of_these_bands_eV": 0.74}, "ground_state": {"method": "r²SCAN+rVV10", "program": "dft", "energy_above_hull_meV_per_atom": 2, "magnetic_order": "none"}, "notes_on_the_results": {"notes": ["The bands are r²SCAN's, corrected by a fit to HSE06's own levels at 45 k-points. Near the edges the fit misses a point that is left out of it by about 2 meV, on average.", "The bands have a gap of 0.74 eV, against a gap of 0.38 eV in r²SCAN with spin–orbit coupling. HSE06 was made self-consistent on a thin k-mesh, which can widen a narrow gap by about 0.05 eV.", "Within 0.3 eV of their top, the valence bands have maxima at Γ (one valley) and at Γ (one valley, 0.10 eV lower).", "The undoped crystal's own electrons and holes change the coefficient by 10 μV/K or more up to 10¹⁸ per cm³ at 900 K, and the second set's often at heavier doping and lower temperature too. Those values hang on the gap, and on giving electrons and holes the same relaxation time.", "The undoped values hang on the gap, and the coefficient above all on the assumption that electrons and holes have the same relaxation time. At 600 K they hold only for a perfect crystal, since a real one's defects can outnumber so few carriers. At 300 K the gap is too wide for the sums to give them.", "The highest power factor is sought among the dopings of 10¹⁷ to 10²¹ per cm³ that give the coefficient the carriers' own sign, and leave the Fermi level within 0.5 eV of the gap. At 300 and 600 K its coefficient is under 100 μV/K in size, so the carriers' own conduction of heat would leave a poor thermoelectric.", "The remaining notes are on the crystal's structure and ground state.", "In r²SCAN+rVV10, a gap as narrow as this crystal's is often half the real one, or less."]}, "run_times": {"this_property": ["r²SCAN single point, 2 runs (8 atoms): 7 s (48 k-points) and 16 s (180 k-points) on 4 vCPUs (AMD EPYC).", "r²SCAN single point with band energies (8 atoms, 5×5×5 k-mesh, bands at 172 k-points): 17 s on 16 vCPUs (AMD EPYC).", "r²SCAN single point with band energies (8 atoms, 5×5×5 k-mesh, bands at 5 k-points): 12 s on 4 vCPUs (AMD EPYC).", "r²SCAN+SOC single point with band energies, 8 runs (8 atoms, 100 k-points): from 22 s (bands at 8 k-points) to 61 s (bands at 78 k-points) on 16 vCPUs (Intel Xeon), summing to 5.5 min.", "Gaussian-process model of a hybrid's correction to the bands, 3 runs: 2 s each on 4 vCPUs (AMD EPYC), summing to 6 s.", "HSE06+SOC single point with band energies, 2 runs (8 atoms, 16 k-points, light settings): 4.5 min (bands at 16 k-points) and 4.7 min (bands at 21 k-points) on 16 vCPUs (Intel Xeon).", "BoltzTraP2, band interpolation and Boltzmann transport (8 atoms, 10 bands, 381 irreducible k-points): 20 s on 4 vCPUs (AMD EPYC).", "BoltzTraP2, band interpolation and search for valleys (8 atoms, 10 bands, 381 irreducible k-points): 18 s on 4 vCPUs (AMD EPYC).", "Together these used 4.1 vCPU-hours."]}}